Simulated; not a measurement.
{"material": "amorphous Ho₀.₆Al₀.₄O₁.₅ on 3C-SiC", "family": "amorphous insulators on silicon, germanium and other cubic channels", "design": {"channel": "3C-SiC", "host": "Ho", "guest": "Al", "share": 0.4, "nitrogen": 0}, "what": "one periodic stack of amorphous Ho₀.₆Al₀.₄O₁.₅ and 3C-SiC(001), with two interfaces", "formula": "Al14Ho20C60O71Si70", "method": "A stack is periodic, with two abrupt interfaces on 3C-SiC(001), and has no native oxide, interlayer, hydrogen or fixed charge. Both of the channel's faces end in Si. The insulator has just enough extra anions to take the electrons of the faces' cut bonds. The insulator was melted and quenched between the faces by the learned potential PET-MAD, with every mass set to 25 u, under restraints that keep the channel whole, its back bonds free of anions, the anions apart and the film unpolarised. Then r²SCAN relaxed it for up to about eight steps at one k-point, with the channel's inner planes held, and lined up the two sides by the potentials at their atoms. The insulator's edges are medians over 6 cells of the glass alone, which PET-MAD quenched and r²SCAN relaxed. They are from PBE0 with 1/ε∞ of exact exchange, in one snapshot of PET-MAD's zero-point and 300 K vibrations. The channel's edges are HSE06's at r²SCAN's lattice, with the valence edge raised as spin–orbit coupling raises r²SCAN's. The code is our DFT code, but for the channel's lattice and spin–orbit shift and the glass's ε∞, which are VASP's.", "check_against_measurements": {"summary": "This method failed its check, against internal photoemission from one group on 12 channels and photoemission from seven groups on silicon. Between channels, a change in the insulator's conduction edge over the channel's valence edge was 0.68 eV off (root mean square), where 0.5 was allowed and predicting no change gives 0.70. A change of insulator was 0.69 eV off for electrons, against 0.64, and 0.87 for holes, against 0.92. Without silica, both were about twice as far off as predicting no change. Against internal photoemission, the conduction edges of insulators other than silica lay 0.5 eV too low on silicon, on average, and 0.5 eV too high on germanium. Barriers for holes were 0.7 eV too high on average, and Al₂O₃'s and HfO₂'s on silicon 0.9 to 2.3 eV too high. Nine of the alloy channels weren't compared, SiGe among them. The channel's gap, which the barrier for electrons subtracts, is unchecked, as are the density, the permittivity and the bonds.", "properties": {}}, "known_limit": "Where our DFT code holds a lanthanide's 4f shell in the core, it uses pslibrary's PAW files with an added f projector. That projector was set by agreement with VASP, so a repeat in VASP isn't wholly independent.", "caveats": ["The potential feels no long-range field, and it sets where the ions near the interface end up, and so the interface's dipole. Melting eight pairs again in r²SCAN moved their mean barriers by up to 0.7 eV, and the standard errors leave that out.", "A stack has a gap if r²SCAN gives it over 0.3 eV at its one k-point. The others are averaged in, and the mean is unsound if they are the majority.", "The learned potential treated Ho as Y. DFT has Ho with its 4f shell in the core, so the edges leave out any 4f levels.", "By our own rule, a cell is partly crystallised if its cations' strongest Bragg peak is over half a perfect crystal's. Glassy ones have 0.15 to 0.4 of it, and some lie between.", "The hybrid's gaps of these glasses can miss those of real films by about 2 eV either way. Silica's is 9.9 eV against a measured 8.9 (Afanas'ev and Stesmans, 2000)."], "this_stack": {"electron_barrier_ev": 2.937, "hole_barrier_ev": 0.983, "r2scan_gap_at_one_k_point_ev": 2.396}, "mean_of_all_stacks": {"electron_barrier_ev": 2.908, "hole_barrier_ev": 1.012, "percent_with_a_gap": 100.0}, "partly_crystallised": false, "strongest_bragg_peak_of_the_cations": 0.279, "mean_atom_of_the_channel_faces": {"bonds_to_insulator_anions": 2.05, "bonds_to_insulator_cations": 0.0, "bonds_along_the_face": 0.0, "share_with_under_four_bonds": 0.0}, "largest_force_left_ev_angstrom": 0.039, "quench_ps": 13.8, "structure_from_learned_potential": {"lattice_angstrom": [[8.708, 4.354, 0.0], [-4.354, 8.708, 0.0], [0.0, 0.0, 30.028]], "sites_fractional": [["Si", 0.0173, 0.0085, 0.4401], ["Si", 0.2986, 0.1001, 0.4277], ["Si", 0.2188, 0.404, 0.4311], ["Si", 0.5026, 0.5008, 0.4328], ["Si", 0.3745, 0.7945, 0.4302], ["Si", 0.6659, 0.8833, 0.4371], ["Si", 0.5804, 0.1926, 0.4349], ["Si", 0.9259, 0.3259, 0.4424], ["Si", 0.7947, 0.6004, 0.4338], ["Si", 0.0901, 0.6985, 0.4338], ["C", 0.2547, 0.2533, 0.3952], ["C", 0.3424, 0.9467, 0.3949], ["C", 0.4451, 0.6482, 0.3976], ["C", 0.5516, 0.3475, 0.3989], ["C", 0.644, 0.0436, 0.4009], ["C", 0.7414, 0.7499, 0.3997], ["C", 0.8526, 0.4509, 0.4004], ["C", 0.9477, 0.1568, 0.4051], ["C", 0.0427, 0.8538, 0.4008], ["C", 0.1503, 0.5522, 0.3981], ["Si", 0.0971, 0.2019, 0.3629], ["Si", 0.1921, 0.8987, 0.3611], ["Si", 0.2978, 0.5996, 0.361], ["Si", 0.4034, 0.3008, 0.3606], ["Si", 0.4978, 0.9976, 0.3613], ["Si", 0.5962, 0.6992, 0.3616], ["Si", 0.7031, 0.3975, 0.3631], ["Si", 0.7993, 0.1002, 0.3656], ["Si", 0.8949, 0.8027, 0.3634], ["Si", 0.0002, 0.5, 0.3622], ["C", 0.15, 0.05, 0.3262], ["C", 0.45, 0.15, 0.3262], ["C", 0.35, 0.45, 0.3262], ["C", 0.65, 0.55, 0.3262], ["C", 0.55, 0.85, 0.3262], ["C", 0.85, 0.95, 0.3262], ["C", 0.75, 0.25, 0.3262], ["C", 0.05, 0.35, 0.3262], ["C", 0.95, 0.65, 0.3262], ["C", 0.25, 0.75, 0.3262], ["Si", 0.0, 0.0, 0.29], ["Si", 0.3, 0.1, 0.29], ["Si", 0.2, 0.4, 0.29], ["Si", 0.5, 0.5, 0.29], ["Si", 0.4, 0.8, 0.29], ["Si", 0.7, 0.9, 0.29], ["Si", 0.6, 0.2, 0.29], ["Si", 0.9, 0.3, 0.29], ["Si", 0.8, 0.6, 0.29], ["Si", 0.1, 0.7, 0.29], ["C", 0.25, 0.25, 0.2537], ["C", 0.35, 0.95, 0.2537], ["C", 0.45, 0.65, 0.2537], ["C", 0.55, 0.35, 0.2537], ["C", 0.65, 0.05, 0.2537], ["C", 0.75, 0.75, 0.2537], ["C", 0.85, 0.45, 0.2537], ["C", 0.95, 0.15, 0.2537], ["C", 0.05, 0.85, 0.2537], ["C", 0.15, 0.55, 0.2537], ["Si", 0.1, 0.2, 0.2175], ["Si", 0.2, 0.9, 0.2175], ["Si", 0.3, 0.6, 0.2175], ["Si", 0.4, 0.3, 0.2175], ["Si", 0.5, 1.0, 0.2175], ["Si", 0.6, 0.7, 0.2175], ["Si", 0.7, 0.4, 0.2175], ["Si", 0.8, 0.1, 0.2175], ["Si", 0.9, 0.8, 0.2175], ["Si", 1.0, 0.5, 0.2175], ["C", 0.15, 0.05, 0.1812], ["C", 0.45, 0.15, 0.1812], ["C", 0.35, 0.45, 0.1812], ["C", 0.65, 0.55, 0.1812], ["C", 0.55, 0.85, 0.1812], ["C", 0.85, 0.95, 0.1812], ["C", 0.75, 0.25, 0.1812], ["C", 0.05, 0.35, 0.1812], ["C", 0.95, 0.65, 0.1812], ["C", 0.25, 0.75, 0.1812], ["Si", 0.0, 0.0, 0.145], ["Si", 0.3, 0.1, 0.145], ["Si", 0.2, 0.4, 0.145], ["Si", 0.5, 0.5, 0.145], ["Si", 0.4, 0.8, 0.145], ["Si", 0.7, 0.9, 0.145], ["Si", 0.6, 0.2, 0.145], ["Si", 0.9, 0.3, 0.145], ["Si", 0.8, 0.6, 0.145], ["Si", 0.1, 0.7, 0.145], ["C", 0.25, 0.25, 0.1088], ["C", 0.35, 0.95, 0.1088], ["C", 0.45, 0.65, 0.1088], ["C", 0.55, 0.35, 0.1088], ["C", 0.65, 0.05, 0.1088], ["C", 0.75, 0.75, 0.1088], ["C", 0.85, 0.45, 0.1088], ["C", 0.95, 0.15, 0.1088], ["C", 0.05, 0.85, 0.1088], ["C", 0.15, 0.55, 0.1088], ["Si", 0.1039, 0.2009, 0.0717], ["Si", 0.1995, 0.9033, 0.0744], ["Si", 0.3012, 0.599, 0.0732], ["Si", 0.399, 0.3013, 0.0692], ["Si", 0.4965, 0.0054, 0.0737], ["Si", 0.6018, 0.6951, 0.0728], ["Si", 0.6997, 0.3996, 0.0698], ["Si", 0.8015, 0.1007, 0.0744], ["Si", 0.8991, 0.7974, 0.0737], ["Si", 0.9966, 0.4986, 0.0715], ["C", 0.1558, 0.0478, 0.0357], ["C", 0.4448, 0.1477, 0.0317], ["C", 0.3541, 0.4571, 0.0332], ["C", 0.6502, 0.5484, 0.0288], ["C", 0.5512, 0.8516, 0.0418], ["C", 0.8535, 0.9495, 0.0396], ["C", 0.7514, 0.2436, 0.0359], ["C", 0.0512, 0.3507, 0.0346], ["C", 0.9421, 0.6502, 0.0339], ["C", 0.2453, 0.7529, 0.0404], ["Si", 0.0051, 0.9895, 0.0039], ["Si", 0.2978, 0.0754, 0.9917], ["Si", 0.197, 0.4285, 0.999], ["Si", 0.4909, 0.5204, 0.9893], ["Si", 0.4003, 0.8016, 0.0099], ["Si", 0.697, 0.9102, 0.0087], ["Si", 0.6058, 0.1812, 0.999], ["Si", 0.9052, 0.2763, 0.0004], ["Si", 0.7927, 0.6212, 0.9926], ["Si", 0.0974, 0.7087, 0.0037], ["O", 0.2337, 0.5637, 0.6854], ["O", 0.0354, 0.3974, 0.8634], ["Al", 0.2932, 0.6965, 0.6543], ["Ho", 0.5488, 0.0145, 0.52], ["O", 0.5289, 0.163, 0.7926], ["Al", 0.3705, 0.0664, 0.7963], ["O", 0.245, 0.3372, 0.9591], ["O", 0.2844, 0.2999, 0.7151], ["O", 0.5047, 0.4755, 0.549], ["O", 0.3942, 0.9398, 0.754], ["O", 0.9055, 0.5297, 0.6742], ["O", 0.8709, 0.3604, 0.4936], ["O", 0.8828, 0.9364, 0.7229], ["O", 0.9423, 0.6493, 0.4598], ["Ho", 0.7047, 0.3761, 0.9057], ["O", 0.1656, 0.8117, 0.6383], ["O", 0.659, 0.207, 0.4808], ["O", 0.0297, 0.9765, 0.5779], ["O", 0.3675, 0.9241, 0.9756], ["O", 0.7957, 0.5926, 0.9375], ["Ho", 0.9283, 0.5199, 0.7476], ["Al", 0.4808, 0.5987, 0.8856], ["O", 0.5135, 0.4975, 0.9357], ["Al", 0.9424, 0.5161, 0.5413], ["Al", 0.7285, 0.756, 0.9156], ["O", 0.4176, 0.8011, 0.681], ["O", 0.7496, 0.2096, 0.8603], ["O", 0.4379, 0.383, 0.6421], ["Al", 0.3566, 0.9655, 0.6973], ["O", 0.7517, 0.6932, 0.7266], ["Ho", 0.0831, 0.2534, 0.9191], ["O", 0.5639, 0.7599, 0.8948], ["O", 0.9559, 0.9918, 0.4891], ["O", 0.634, 0.5883, 0.6504], ["O", 0.3147, 0.6509, 0.8717], ["Ho", 0.65, 0.0865, 0.6199], ["Ho", 0.291, 0.8782, 0.8961], ["O", 0.4053, 0.9897, 0.8487], ["O", 0.4974, 0.1807, 0.5684], ["O", 0.2357, 0.749, 0.46], ["Ho", 0.8424, 0.8728, 0.5512], ["O", 0.6614, 0.8582, 0.7896], ["Al", 0.9629, 0.9361, 0.859], ["Al", 0.1591, 0.1787, 0.7338], ["O", 0.7079, 0.3268, 0.6178], ["O", 0.5893, 0.2795, 0.9584], ["Ho", 0.113, 0.6022, 0.8391], ["O", 0.0869, 0.3539, 0.4593], ["Al", 0.8361, 0.8342, 0.7701], ["Ho", 0.0129, 0.1699, 0.5364], ["Ho", 0.9966, 0.9428, 0.6592], ["O", 0.2424, 0.2129, 0.6185], ["Ho", 0.6792, 0.3383, 0.5433], ["Ho", 0.9616, 0.2285, 0.8213], ["Al", 0.7883, 0.6688, 0.6687], ["O", 0.7749, 0.1044, 0.5576], ["Ho", 0.7922, 0.1471, 0.7307], ["O", 0.9949, 0.2511, 0.7242], ["Al", 0.3169, 0.1376, 0.5695], ["O", 0.8128, 0.8841, 0.8877], ["O", 0.0514, 0.8493, 0.9756], ["O", 0.1904, 0.0418, 0.6963], ["O", 0.1703, 0.0591, 0.458], ["O", 0.8916, 0.3576, 0.9546], ["O", 0.7804, 0.589, 0.5504], ["O", 0.3338, 0.972, 0.5472], ["O", 0.958, 0.1266, 0.9764], ["O", 0.6473, 0.55, 0.459], ["O", 0.4408, 0.5328, 0.7561], ["Al", 0.6067, 0.4099, 0.6594], ["O", 0.7267, 0.8922, 0.486], ["O", 0.1438, 0.4972, 0.7731], ["O", 0.2251, 0.252, 0.5356], ["O", 0.6182, 0.8819, 0.5741], ["O", 0.9399, 0.6978, 0.7934], ["O", 0.8411, 0.1218, 0.6584], ["O", 0.4349, 0.6759, 0.9787], ["O", 0.7389, 0.7828, 0.9766], ["O", 0.656, 0.3251, 0.7083], ["O", 0.4322, 0.1377, 0.4576], ["O", 0.5816, 0.4883, 0.8518], ["Ho", 0.9236, 0.3312, 0.6446], ["Ho", 0.5273, 0.7429, 0.7455], ["O", 0.349, 0.6553, 0.5983], ["O", 0.9712, 0.3682, 0.5749], ["O", 0.359, 0.452, 0.4588], ["O", 0.2339, 0.089, 0.9421], ["Ho", 0.1917, 0.8089, 0.567], ["Al", 0.3535, 0.2392, 0.6639], ["Al", 0.2788, 0.4791, 0.7337], ["O", 0.8329, 0.8015, 0.6312], ["O", 0.8126, 0.3552, 0.7813], ["O", 0.8814, 0.9958, 0.8078], ["O", 0.0773, 0.6309, 0.5432], ["Ho", 0.5822, 0.659, 0.5836], ["O", 0.1436, 0.5754, 0.975], ["O", 0.096, 0.818, 0.8664], ["O", 0.0356, 0.0931, 0.8746], ["Ho", 0.5878, 0.3756, 0.7873], ["Ho", 0.6461, 0.008, 0.8443], ["Ho", 0.313, 0.4298, 0.579], ["O", 0.654, 0.0337, 0.9762], ["O", 0.2043, 0.1444, 0.7889], ["O", 0.5054, 0.8466, 0.4594], ["O", 0.4596, 0.0894, 0.6682]]}, "structure_after_r2scan": {"lattice_angstrom": [[8.708, 4.354, 0.0], [-4.354, 8.708, 0.0], [0.0, 0.0, 30.028]], "sites_fractional": [["Si", 0.0181, 0.0109, 0.4407], ["Si", 0.2993, 0.0994, 0.4277], ["Si", 0.2197, 0.4035, 0.4313], ["Si", 0.5042, 0.5004, 0.433], ["Si", 0.3783, 0.795, 0.431], ["Si", 0.6705, 0.8834, 0.4389], ["Si", 0.5798, 0.1923, 0.4365], ["Si", 0.9276, 0.3192, 0.4413], ["Si", 0.7981, 0.5985, 0.4342], ["Si", 0.0927, 0.6985, 0.4336], ["C", 0.2552, 0.2529, 0.3953], ["C", 0.344, 0.9459, 0.3952], ["C", 0.4472, 0.6486, 0.3979], ["C", 0.5526, 0.3466, 0.3994], ["C", 0.6459, 0.0441, 0.4019], ["C", 0.7436, 0.7496, 0.4005], ["C", 0.854, 0.4491, 0.4005], ["C", 0.9508, 0.1557, 0.404], ["C", 0.044, 0.8545, 0.4013], ["C", 0.1517, 0.5518, 0.3981], ["Si", 0.0983, 0.2016, 0.3629], ["Si", 0.1934, 0.8991, 0.3616], ["Si", 0.2992, 0.5999, 0.3614], ["Si", 0.404, 0.3006, 0.361], ["Si", 0.4994, 0.9977, 0.362], ["Si", 0.5978, 0.6997, 0.3622], ["Si", 0.7036, 0.3972, 0.3635], ["Si", 0.8, 0.1, 0.3658], ["Si", 0.8959, 0.8028, 0.3639], ["Si", 0.0009, 0.4998, 0.3625], ["C", 0.15, 0.05, 0.3262], ["C", 0.45, 0.15, 0.3262], ["C", 0.35, 0.45, 0.3262], ["C", 0.65, 0.55, 0.3262], ["C", 0.55, 0.85, 0.3262], ["C", 0.85, 0.95, 0.3262], ["C", 0.75, 0.25, 0.3262], ["C", 0.05, 0.35, 0.3262], ["C", 0.95, 0.65, 0.3262], ["C", 0.25, 0.75, 0.3262], ["Si", 0.0, 0.0, 0.29], ["Si", 0.3, 0.1, 0.29], ["Si", 0.2, 0.4, 0.29], ["Si", 0.5, 0.5, 0.29], ["Si", 0.4, 0.8, 0.29], ["Si", 0.7, 0.9, 0.29], ["Si", 0.6, 0.2, 0.29], ["Si", 0.9, 0.3, 0.29], ["Si", 0.8, 0.6, 0.29], ["Si", 0.1, 0.7, 0.29], ["C", 0.25, 0.25, 0.2537], ["C", 0.35, 0.95, 0.2537], ["C", 0.45, 0.65, 0.2537], ["C", 0.55, 0.35, 0.2537], ["C", 0.65, 0.05, 0.2537], ["C", 0.75, 0.75, 0.2537], ["C", 0.85, 0.45, 0.2537], ["C", 0.95, 0.15, 0.2537], ["C", 0.05, 0.85, 0.2537], ["C", 0.15, 0.55, 0.2537], ["Si", 0.1, 0.2, 0.2175], ["Si", 0.2, 0.9, 0.2175], ["Si", 0.3, 0.6, 0.2175], ["Si", 0.4, 0.3, 0.2175], ["Si", 0.5, 1.0, 0.2175], ["Si", 0.6, 0.7, 0.2175], ["Si", 0.7, 0.4, 0.2175], ["Si", 0.8, 0.1, 0.2175], ["Si", 0.9, 0.8, 0.2175], ["Si", 1.0, 0.5, 0.2175], ["C", 0.15, 0.05, 0.1812], ["C", 0.45, 0.15, 0.1812], ["C", 0.35, 0.45, 0.1812], ["C", 0.65, 0.55, 0.1812], ["C", 0.55, 0.85, 0.1812], ["C", 0.85, 0.95, 0.1812], ["C", 0.75, 0.25, 0.1812], ["C", 0.05, 0.35, 0.1812], ["C", 0.95, 0.65, 0.1812], ["C", 0.25, 0.75, 0.1812], ["Si", 0.0, 0.0, 0.145], ["Si", 0.3, 0.1, 0.145], ["Si", 0.2, 0.4, 0.145], ["Si", 0.5, 0.5, 0.145], ["Si", 0.4, 0.8, 0.145], ["Si", 0.7, 0.9, 0.145], ["Si", 0.6, 0.2, 0.145], ["Si", 0.9, 0.3, 0.145], ["Si", 0.8, 0.6, 0.145], ["Si", 0.1, 0.7, 0.145], ["C", 0.25, 0.25, 0.1088], ["C", 0.35, 0.95, 0.1088], ["C", 0.45, 0.65, 0.1088], ["C", 0.55, 0.35, 0.1088], ["C", 0.65, 0.05, 0.1088], ["C", 0.75, 0.75, 0.1088], ["C", 0.85, 0.45, 0.1088], ["C", 0.95, 0.15, 0.1088], ["C", 0.05, 0.85, 0.1088], ["C", 0.15, 0.55, 0.1088], ["Si", 0.103, 0.1982, 0.0718], ["Si", 0.2, 0.9041, 0.0731], ["Si", 0.3017, 0.601, 0.0731], ["Si", 0.4019, 0.3005, 0.0695], ["Si", 0.4966, 0.0066, 0.0728], ["Si", 0.6013, 0.6966, 0.0726], ["Si", 0.7004, 0.3987, 0.0694], ["Si", 0.802, 0.1002, 0.0737], ["Si", 0.9001, 0.7967, 0.0733], ["Si", 0.996, 0.498, 0.0719], ["C", 0.1563, 0.0491, 0.0346], ["C", 0.4473, 0.1503, 0.0316], ["C", 0.3568, 0.4583, 0.0346], ["C", 0.6507, 0.5495, 0.0293], ["C", 0.5512, 0.852, 0.0416], ["C", 0.8543, 0.9482, 0.0394], ["C", 0.7532, 0.2438, 0.0349], ["C", 0.0478, 0.3489, 0.0366], ["C", 0.9448, 0.6475, 0.0338], ["C", 0.2464, 0.7524, 0.0396], ["Si", 0.007, 0.9856, 0.0035], ["Si", 0.2936, 0.0979, 0.9874], ["Si", 0.1986, 0.4154, 0.0046], ["Si", 0.4908, 0.5267, 0.991], ["Si", 0.3992, 0.8092, 0.0086], ["Si", 0.6981, 0.9079, 0.0086], ["Si", 0.607, 0.1802, 0.9981], ["Si", 0.9086, 0.2736, 0.9995], ["Si", 0.795, 0.6198, 0.9932], ["Si", 0.1017, 0.7004, 0.0028], ["O", 0.2507, 0.5655, 0.6859], ["O", 0.0601, 0.4042, 0.8641], ["Al", 0.3054, 0.7011, 0.6552], ["Ho", 0.557, 0.0172, 0.522], ["O", 0.5812, 0.1509, 0.7865], ["Al", 0.4175, 0.0604, 0.795], ["O", 0.2438, 0.284, 0.9754], ["O", 0.2939, 0.3046, 0.7174], ["O", 0.5129, 0.4807, 0.5522], ["O", 0.4235, 0.9293, 0.7541], ["O", 0.924, 0.5281, 0.6729], ["O", 0.8691, 0.3274, 0.4914], ["O", 0.8941, 0.9394, 0.7229], ["O", 0.9467, 0.6464, 0.4594], ["Ho", 0.7092, 0.3759, 0.9069], ["O", 0.1818, 0.8237, 0.6417], ["O", 0.6476, 0.2062, 0.4842], ["O", 0.0508, 0.0037, 0.58], ["O", 0.3668, 0.9345, 0.976], ["O", 0.8013, 0.5887, 0.9384], ["Ho", 0.9487, 0.5322, 0.748], ["Al", 0.4897, 0.5976, 0.8876], ["O", 0.5128, 0.4936, 0.9381], ["Al", 0.9445, 0.5611, 0.5552], ["Al", 0.7428, 0.7543, 0.9153], ["O", 0.4368, 0.8006, 0.6798], ["O", 0.7594, 0.2216, 0.8585], ["O", 0.4597, 0.3826, 0.6464], ["Al", 0.3763, 0.9636, 0.6987], ["O", 0.7781, 0.6941, 0.726], ["Ho", 0.095, 0.2549, 0.9178], ["O", 0.5766, 0.7561, 0.8965], ["O", 0.9574, 0.0062, 0.4901], ["O", 0.6525, 0.5957, 0.6506], ["O", 0.3261, 0.6537, 0.8739], ["Ho", 0.6682, 0.0984, 0.6211], ["Ho", 0.3204, 0.8865, 0.8947], ["O", 0.4479, 0.9926, 0.8488], ["O", 0.512, 0.1835, 0.5713], ["O", 0.2385, 0.7474, 0.46], ["Ho", 0.8638, 0.896, 0.5521], ["O", 0.6805, 0.848, 0.7907], ["Al", 0.983, 0.9413, 0.8584], ["Al", 0.1839, 0.1756, 0.7415], ["O", 0.7263, 0.3348, 0.6177], ["O", 0.5926, 0.2691, 0.9552], ["Ho", 0.1319, 0.6115, 0.839], ["O", 0.088, 0.3541, 0.4599], ["Al", 0.8537, 0.8366, 0.7705], ["Ho", 0.0256, 0.1916, 0.5335], ["Ho", 0.0129, 0.9559, 0.662], ["O", 0.2623, 0.2169, 0.6221], ["Ho", 0.6878, 0.3456, 0.5426], ["Ho", 0.9617, 0.2476, 0.8221], ["Al", 0.8114, 0.6725, 0.6679], ["O", 0.7984, 0.1232, 0.5612], ["Ho", 0.8053, 0.1457, 0.7337], ["O", 0.0115, 0.2332, 0.7441], ["Al", 0.3289, 0.143, 0.572], ["O", 0.8343, 0.8774, 0.8872], ["O", 0.0526, 0.8425, 0.9759], ["O", 0.2105, 0.0441, 0.7008], ["O", 0.1719, 0.0595, 0.4584], ["O", 0.9001, 0.3541, 0.9532], ["O", 0.7712, 0.5757, 0.5534], ["O", 0.3478, 0.9788, 0.5488], ["O", 0.9617, 0.1236, 0.9757], ["O", 0.6501, 0.5474, 0.4593], ["O", 0.465, 0.5313, 0.7554], ["Al", 0.6292, 0.4163, 0.6615], ["O", 0.7327, 0.8934, 0.4878], ["O", 0.1649, 0.5109, 0.7739], ["O", 0.2399, 0.2614, 0.5391], ["O", 0.6384, 0.8938, 0.5767], ["O", 0.9622, 0.706, 0.7939], ["O", 0.8617, 0.1332, 0.6616], ["O", 0.4356, 0.6809, 0.9783], ["O", 0.7439, 0.7811, 0.9766], ["O", 0.6858, 0.3311, 0.7093], ["O", 0.4312, 0.1354, 0.4577], ["O", 0.5858, 0.483, 0.8542], ["Ho", 0.9362, 0.336, 0.641], ["Ho", 0.5536, 0.7385, 0.7436], ["O", 0.3503, 0.6579, 0.5983], ["O", 0.0042, 0.4039, 0.575], ["O", 0.3599, 0.4526, 0.4586], ["O", 0.2432, 0.083, 0.9343], ["Ho", 0.2001, 0.8307, 0.5714], ["Al", 0.3711, 0.2396, 0.6681], ["Al", 0.2981, 0.4838, 0.7348], ["O", 0.8605, 0.8073, 0.6322], ["O", 0.8256, 0.3934, 0.7861], ["O", 0.8946, 0.9989, 0.8079], ["O", 0.0288, 0.7121, 0.5472], ["Ho", 0.5872, 0.6681, 0.5855], ["O", 0.1496, 0.5572, 0.9766], ["O", 0.1247, 0.8339, 0.8643], ["O", 0.0301, 0.1064, 0.8747], ["Ho", 0.6083, 0.3766, 0.7893], ["Ho", 0.6773, 0.0071, 0.8433], ["Ho", 0.3332, 0.4273, 0.5855], ["O", 0.6561, 0.0313, 0.9766], ["O", 0.2598, 0.1448, 0.7923], ["O", 0.5093, 0.846, 0.4608], ["O", 0.4797, 0.0918, 0.6713]]}, "definitions": "The barrier for holes is the channel's valence edge less the insulator's, and that for electrons is the insulator's conduction edge less the channel's. By our own rule, the glass's valence edge passes over one filled level for every 20 anions, which in oxides usually puts it 0.2 to 0.7 eV under the highest, and with nitrogen can put it further. Its conduction edge passes over up to as many empty levels that are spread over fewer than ten atoms.", "run_times": ["r²SCAN and HSE06 on the channel's crystal in our DFT code (8 atoms): 9 s on 16 vCPUs (AMD EPYC).", "melt, quench and vibrations of the glass with PET-MAD, 6 runs (105 atoms): 2,509 to 5,559 s each on 4 vCPUs (AMD EPYC).", "r²SCAN relaxation of the glass in our DFT code, 6 runs (105 atoms): 148 to 268 s each on 16 vCPUs (AMD EPYC, Intel Xeon).", "levels of the glass in our DFT code, once with HSE06 and twice with dielectric-dependent PBE0, 6 runs (105 atoms): 164 to 646 s each on 16 vCPUs (AMD EPYC, Intel Xeon).", "melt and quench of the insulator on the channel with PET-MAD, 10 runs (235 atoms): 558 to 3,200 s each on 16 vCPUs (AMD EPYC, Intel Xeon).", "r²SCAN relaxation of the stack in our DFT code, 10 runs (235 atoms): 97 to 312 s each on 16 vCPUs (AMD EPYC, Intel Xeon)."]}